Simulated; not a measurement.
{"formula": "HfNiSi", "space_group": "F-43m", "property": "band gap", "method": {"name": "HSE06, without phonons or spin–orbit coupling, but for the values that name the coupling", "program": "dft", "known_error": "In our tests on eight compounds of Cr, Fe, Co or Ni without moments, HSE06's gap was always wider than the measured one, by 0.5 to 2.3 eV, about as much as it lay above plain r²SCAN's."}, "notes": ["The change that spin–orbit coupling makes to the gap is from HSE06 made self-consistent with it."], "caution": "The crystal's structure or ground state is in some doubt; see the notes after the results.", "values": {"band_gap_eV": 0.89, "gap_type": "indirect", "valence_top_at": "Γ", "conduction_bottom_at": "X", "least_direct_gap_eV": 1.62, "least_direct_gap_at": "X", "band_gap_with_spin_orbit_eV": 0.83, "least_direct_gap_with_spin_orbit_eV": 1.46}, "structure": {"cell": {"a": 5.753}, "sites": [["Hf", "4a", 0, 0, 0], ["Ni", "4c", 0.25, 0.25, 0.25], ["Si", "4b", 0.5, 0.5, 0.5]], "relaxed_in": "r²SCAN", "starting_structure": "a guess, made by putting other elements into another crystal's structure, and relaxing or resizing it with learned potentials"}, "ground_state": {"method": "r²SCAN", "program": "dft", "energy_above_hull_meV_per_atom": 64, "band_gap_eV": 0.85, "band_gap_with_spin_orbit_eV": 0.8, "magnetic_order": "none"}, "notes_on_the_results": {"notes": ["The remaining notes are on the crystal's structure and ground state.", "The crystal lies 64 meV per atom above another structure of this formula, one from the Materials Project in space group Pnma."]}, "run_times": {"this_property": ["HSE06 single point with band energies (3 atoms, 7×7×7 k-mesh, bands at 5 k-points): 14 s on 16 vCPUs (AMD EPYC).", "HSE06 single point (3 atoms, 4×4×4 k-mesh): 5 s on 16 vCPUs (Intel Xeon).", "HSE06+SOC single point (3 atoms, 4×4×4 k-mesh): 10 s on 16 vCPUs (AMD EPYC).", "Together these used 7.7 vCPU-minutes."]}}